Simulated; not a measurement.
{"material": "amorphous Si₆₁La₃₀B₉ oxide", "nominal_atomic_percent": {"B": 3.21, "La": 10.7, "O": 64.35, "Si": 21.75}, "how_its_cells_were_made": "The learned potential PET-MAD-S 1.6 cooled 6 melts of about 101 atoms (starting temperature 3700 to 4500 K) at 100 to 120 K/ps, with its pressure corrected to DFT's, to 45% of their starting temperature, and then to 300 K in a few ps. VASP, in r²SCAN+rVV10 without spin, then relaxed each glass's atoms and volume at 0 K. Springs kept the hot anions from pairing. So fast a quench leaves more disorder than a real glass has, and the composition may really crystallise or unmix.", "cells": 6, "density": {"method": "The volume that VASP's r²SCAN+rVV10 gave after the learned potential's quench.", "known_error": "It was 4% from the measured density (root mean square) in 45 oxide glasses and dense films.", "g_per_cm3": 3.73}, "thermal_conductivity": {"method": "Calculated by the harmonic theory of Allen and Feldman, in r²SCAN+rVV10 without spin, by our plane-wave PAW DFT code. That relaxed each cell's atoms again at its volume, to 0.003 eV/Å, and found its force constants by perturbation theory, at 500 eV and Γ. They were interpolated to 4×4×4 wavevectors, with the long-ranged forces of the Born charges. A mode's diffusivity sums its couplings to the others by the heat flux, and we gave that sum's delta function a Gaussian's standard deviation of 1.3 meV, which is four spacings of the lower half of the modes. The modes have Bose–Einstein statistics, and the structure is frozen at every temperature. Anharmonicity, the long free paths of sound waves, any electrons' heat and a film's interfaces are left out.", "known_error": "It usually reads low, and it failed its check on films. For about 55 bulk oxide glasses at room temperature, it gave a median 0.8 of the measured value, and 0.65 to 1.1 for eight in ten. About a quarter of those were measured as diffusivities, which we multiplied by our own heat capacities. For 19 oxide and nitride films the median was 0.8 too, but that range was 0.5 to 1.6, and it predicted the changes between one laboratory's films no better than assuming none. In–Zn and In–Ga–Zn oxides read 0.45 to 0.75, and no oxide of Hf or Zr could be checked. Other temperatures are nearly unchecked, and the cold values can be much lower still, as Si₃N₄'s was at 100 K.", "numerical_tests": "In tests on three to fourteen oxide cells each, other k-points, a higher cutoff or HSE06 moved the value at 300 K by under 2%. Twice the atoms moved Al₂O₃'s by 2%, and SiO₂'s by −1 ± 8%. VASP's force constants, with our own sum, agreed within 3% in two cells.", "cautions": ["Some of these results are doubtful; see the notes after them."], "at_300_k_w_per_m_k": 0.64, "its_standard_error_over_the_cells": 0.01, "by_cell_at_300_k_w_per_m_k": {"1": 0.665, "2": 0.642, "3": 0.603, "4": 0.617, "5": 0.631, "6": 0.678}, "thermal_diffusivity_at_300_k_mm2_per_s": 0.336, "by_temperature_w_per_m_k": {"100 K": 0.353, "150 K": 0.465, "200 K": 0.542, "250 K": 0.598, "300 K": 0.64, "400 K": 0.697, "500 K": 0.733, "600 K": 0.757}, "notes_on_the_results": {"cautions": ["In cells 1, 2 and 4, some interpolated modes away from Γ are imaginary, and are left out."]}}, "minimum_thermal_conductivity": {"method": "Cahill and Pohl's formula, for comparison, with the speeds of sound from Voigt's averages of VASP's r²SCAN+rVV10 elastic constants. For those a learned potential proposed how the ions follow a strain.", "known_error": "For about 75 oxides and nitrides, the value at 300 K was a median 1.0 times the measured one, and 0.7 to 1.6 for eight in ten. Such cells' Young's moduli average about a fifth under the measured ones, so the speeds are probably a tenth low.", "longitudinal_and_transverse_speeds_km_per_s": [4.79, 2.64], "at_300_k_w_per_m_k": 0.87, "at_high_temperature_w_per_m_k": 0.96}, "thermodynamics": {"method": "Our harmonic sums over the same r²SCAN+rVV10 modes of our DFT code, at constant volume.", "known_error": "They weren't checked against measurements. They leave out anharmonicity, expansion, the glass transition and the configurational entropy.", "heat_capacity_j_per_g_k": {"100 K": 0.215, "150 K": 0.314, "200 K": 0.394, "250 K": 0.458, "300 K": 0.511, "400 K": 0.59, "500 K": 0.643, "600 K": 0.678}, "vibrational_entropy_at_300_k_j_per_k_and_mole_of_atoms": 17.4, "zero_point_energy_mev_per_atom": 91.7}, "vibrations": {"method": "Our sums over the same harmonic r²SCAN+rVV10 modes and Allen–Feldman diffusivities of our DFT code, with the cells pooled. A participation ratio is 1 where all atoms share a mode's energy equally.", "known_error": "They weren't checked against measurements. In four cells of various glasses, VASP's wavenumbers agreed within about 5 cm⁻¹ (root mean square). So small a cell describes the lowest band poorly, and overstates a localised mode's participation ratio.", "columns": ["per cent of the modes", "their mean diffusivity in mm²/s", "per cent of the conductivity at 300 K", "their mean participation ratio at Γ", "per cent of the infrared intensity at Γ, by the Born charges of every cell"], "by_wavenumber_per_cm": {"0 to 100": [9.3, 0.619, 26.2, 0.21, 0.8], "100 to 200": [15.6, 0.396, 27.2, 0.36, 4.3], "200 to 300": [12.9, 0.308, 16.3, 0.39, 5.6], "300 to 400": [11.6, 0.279, 11.9, 0.38, 5.7], "400 to 500": [11.5, 0.282, 10.3, 0.42, 9.4], "500 to 600": [6.4, 0.176, 3.1, 0.31, 4.2], "600 to 700": [4.4, 0.127, 1.2, 0.24, 2.9], "700 to 800": [4.9, 0.133, 1.1, 0.2, 3.8], "800 to 900": [3.8, 0.063, 0.3, 0.12, 6.6], "900 to 1000": [6.8, 0.133, 0.9, 0.15, 22.9], "1000 to 1100": [7.6, 0.208, 1.2, 0.18, 19.0], "1100 to 1200": [3.1, 0.161, 0.3, 0.08, 7.5], "1200 to 1300": [0.9, 0.1, 0.0, 0.05, 2.2], "1300 to 1400": [0.5, 0.075, 0.0, 0.03, 2.3], "1400 to 1500": [0.6, 0.064, 0.0, 0.03, 2.6]}}, "dielectric_response": {"method": "Perturbation theory in r²SCAN+rVV10 by our DFT code, on a shifted 2×2×2 mesh, with the ions' part from the harmonic modes at Γ. One soft mode can dominate that part in a cell, so these are medians over every cell.", "known_error": "These weren't themselves checked against measurements. In 356 oxide cells both constants were a median 2% above those of a method in VASP, whose static constant erred by about 25% against measured oxides. That one was 1.6 to 1.8 times too high for five of nine films with much La or Zr, and only 0.4 to 0.6 of the four highest measured constants, those of Nb₂O₅, SrTa₂O₆, LaLuO₃ and a bismuth borate.", "electronic_dielectric_constant": 2.85, "static_dielectric_constant": 9.66, "mean_born_charges_e": {"B": 2.29, "La": 3.93, "O": -1.87, "Si": 3.28}}, "run_times": ["r²SCAN+rVV10 relaxation, perturbation theory with a field and Allen–Feldman sums in our DFT code, 6 runs (101 atoms): 498 to 700 s each on 16 vCPUs (AMD EPYC)."]}